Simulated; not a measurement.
{"series": "Ions by the loss of Br from TiCl₃₋ₙBrₙ, in the gas", "what_changes": "the number of Cl ligands that Br replaces, n", "about": "These values are gathered from the members' own records, and the series may have further members that aren't given here. A pair of members is compared in the methods that have both. The methods disagree on it if two put it in opposite orders, each by more than any stated margin, and it's otherwise too close to tell if one is within that margin. Signs are counted likewise. A percentage is null where the mean size is within the margin. Agreement between methods doesn't show that they're right.", "quantities": [{"quantity": "the threshold at 0 K of dissociative attachment, with the electron on what is lost, in eV", "methods_and_checks": ["A threshold is the least energy that an electron has to bring for the parts at rest, with no barrier or resonance calculated, and a negative one means that the step gives out energy. Single points in PySCF, in a triple-zeta basis with diffuse functions (quadruple zeta for CCSD(T)), on ωB97X-D3(BJ) structures, with a shared spin–orbit shift and, unless the value is vertical, zero-point energy. A member may never have been made. Each ion has the lowest form that any start reached. Other isomers weren't searched for, and may lie lower. Thresholds of attachment aren't checked against measurements."], "members": [{"member": "e⁻ + TiCl2Br → TiCl2 + Br⁻", "ωB97M-V": 0.4, "PBE0-D3(BJ)": 0.55, "r²SCAN-D4": 0.73, "B2GP-PLYP-D3(BJ)": 0.6, "CCSD(T)": 0.62}, {"member": "e⁻ + TiClBr2 → TiClBr + Br⁻", "ωB97M-V": 0.36, "PBE0-D3(BJ)": 0.52, "r²SCAN-D4": 0.71, "B2GP-PLYP-D3(BJ)": 0.59, "CCSD(T)": 0.59}, {"member": "e⁻ + TiBr3 → TiBr2 + Br⁻", "ωB97M-V": 0.32, "PBE0-D3(BJ)": 0.5, "r²SCAN-D4": 0.68, "B2GP-PLYP-D3(BJ)": 0.58, "CCSD(T)": 0.56}], "agreement": {"margin": 0.05, "all methods": {"on_each_member's_sign": {"agree": 3, "disagree": 0}, "on_each_pair's_order": {"agree": 0, "disagree": 0, "too_close_to_tell": 3}}, "PBE0-D3(BJ) against ωB97M-V": {"on_each_member's_sign": {"agree": 3, "disagree": 0}, "on_each_pair's_order": {"agree": 0, "disagree": 0, "too_close_to_tell": 3}, "mean_difference": 0.163, "mean_absolute_difference_as_percent_of_the_mean_size": 45.4, "mean_absolute_difference_in_changes_between_members_as_percent_of_their_mean_size": 37.5}, "r²SCAN-D4 against ωB97M-V": {"on_each_member's_sign": {"agree": 3, "disagree": 0}, "on_each_pair's_order": {"agree": 0, "disagree": 0, "too_close_to_tell": 3}, "mean_difference": 0.347, "mean_absolute_difference_as_percent_of_the_mean_size": 96.3, "mean_absolute_difference_in_changes_between_members_as_percent_of_their_mean_size": 37.5}, "B2GP-PLYP-D3(BJ) against ωB97M-V": {"on_each_member's_sign": {"agree": 3, "disagree": 0}, "on_each_pair's_order": {"agree": 0, "disagree": 0, "too_close_to_tell": 3}, "mean_difference": 0.23, "mean_absolute_difference_as_percent_of_the_mean_size": 63.9, "mean_absolute_difference_in_changes_between_members_as_percent_of_their_mean_size": 75.0}, "CCSD(T) against ωB97M-V": {"on_each_member's_sign": {"agree": 3, "disagree": 0}, "on_each_pair's_order": {"agree": 1, "disagree": 0, "too_close_to_tell": 2}, "mean_difference": 0.23, "mean_absolute_difference_as_percent_of_the_mean_size": 63.9, "mean_absolute_difference_in_changes_between_members_as_percent_of_their_mean_size": 25.0}}}, {"quantity": "the threshold at 0 K of dissociative ionisation, in eV", "methods_and_checks": ["A threshold is the least energy that an electron has to bring for the parts at rest, with no barrier or resonance calculated, and a negative one means that the step gives out energy. Single points in PySCF, in a triple-zeta basis with diffuse functions (quadruple zeta for CCSD(T)), on ωB97X-D3(BJ) structures, with a shared spin–orbit shift and, unless the value is vertical, zero-point energy. A member may never have been made. Each ion has the lowest form that any start reached. Other isomers weren't searched for, and may lie lower. The check that follows covers only the members that are marked as within it. On 16 measured thresholds of dissociative ionisation (of halomethanes, three hydrides and three carbonyls), ωB97M-V is off by a mean of 0.25 eV (2.1%), which passes the limit of 3% that was set beforehand, as do its trends."], "members": [{"member": "e⁻ + TiClBr2 → TiClBr⁺ + Br + 2 e⁻", "ωB97M-V": 11.71, "PBE0-D3(BJ)": 11.8, "r²SCAN-D4": 11.9, "B2GP-PLYP-D3(BJ)": 11.85, "CCSD(T)": 11.89}, {"member": "e⁻ + TiBr3 → TiBr2⁺ + Br + 2 e⁻", "ωB97M-V": 11.66, "PBE0-D3(BJ)": 11.73, "r²SCAN-D4": 11.82, "B2GP-PLYP-D3(BJ)": 11.78, "CCSD(T)": 11.82}], "agreement": {"margin": 0.05, "all methods": {"on_each_member's_sign": {"agree": 2, "disagree": 0}, "on_each_pair's_order": {"agree": 0, "disagree": 0, "too_close_to_tell": 1}}, "PBE0-D3(BJ) against ωB97M-V": {"on_each_member's_sign": {"agree": 2, "disagree": 0}, "on_each_pair's_order": {"agree": 0, "disagree": 0, "too_close_to_tell": 1}, "mean_difference": 0.08, "mean_absolute_difference_as_percent_of_the_mean_size": 0.7, "mean_absolute_difference_in_changes_between_members_as_percent_of_their_mean_size": 40.0}, "r²SCAN-D4 against ωB97M-V": {"on_each_member's_sign": {"agree": 2, "disagree": 0}, "on_each_pair's_order": {"agree": 0, "disagree": 0, "too_close_to_tell": 1}, "mean_difference": 0.175, "mean_absolute_difference_as_percent_of_the_mean_size": 1.5, "mean_absolute_difference_in_changes_between_members_as_percent_of_their_mean_size": 60.0}, "B2GP-PLYP-D3(BJ) against ωB97M-V": {"on_each_member's_sign": {"agree": 2, "disagree": 0}, "on_each_pair's_order": {"agree": 0, "disagree": 0, "too_close_to_tell": 1}, "mean_difference": 0.13, "mean_absolute_difference_as_percent_of_the_mean_size": 1.1, "mean_absolute_difference_in_changes_between_members_as_percent_of_their_mean_size": 40.0}, "CCSD(T) against ωB97M-V": {"on_each_member's_sign": {"agree": 2, "disagree": 0}, "on_each_pair's_order": {"agree": 0, "disagree": 0, "too_close_to_tell": 1}, "mean_difference": 0.17, "mean_absolute_difference_as_percent_of_the_mean_size": 1.5, "mean_absolute_difference_in_changes_between_members_as_percent_of_their_mean_size": 40.0}}}, {"quantity": "the threshold at 0 K of dissociative attachment, with the electron on what remains, in eV", "methods_and_checks": ["A threshold is the least energy that an electron has to bring for the parts at rest, with no barrier or resonance calculated, and a negative one means that the step gives out energy. Single points in PySCF, in a triple-zeta basis with diffuse functions (quadruple zeta for CCSD(T)), on ωB97X-D3(BJ) structures, with a shared spin–orbit shift and, unless the value is vertical, zero-point energy. A member may never have been made. Each ion has the lowest form that any start reached. Other isomers weren't searched for, and may lie lower. Thresholds of attachment aren't checked against measurements."], "members": [{"member": "e⁻ + TiClBr2 → TiClBr⁻ + Br", "note": "The methods disagree on the spin of TiClBr⁻: in CCSD(T) the doublet, at the neutral's structure, is 0.15 eV below the relaxed quartet that is given, in electronic energy. The methods disagree on the spin of TiClBr⁻: the doublet is lower in ωB97M-V, by up to 0.13 eV. The relaxed TiClBr⁻ is taken as the quartet in every method. ωB97M-V is 0.35 eV from CCSD(T) for this value, so the main value is unsure.", "ωB97M-V": 2.27, "PBE0-D3(BJ)": 2.37, "r²SCAN-D4": 2.58, "B2GP-PLYP-D3(BJ)": 2.55, "CCSD(T)": 2.62}, {"member": "e⁻ + TiBr3 → TiBr2⁻ + Br", "note": "The methods disagree on the spin of TiBr2⁻: in CCSD(T) the doublet, at the neutral's structure, is 0.09 eV below the relaxed quartet that is given, in electronic energy. The methods disagree on the spin of TiBr2⁻: the doublet is lower in ωB97M-V, by up to 0.08 eV. The relaxed TiBr2⁻ is taken as the quartet in every method. ωB97M-V is 0.37 eV from CCSD(T) for this value, so the main value is unsure.", "ωB97M-V": 2.14, "PBE0-D3(BJ)": 2.27, "r²SCAN-D4": 2.48, "B2GP-PLYP-D3(BJ)": 2.46, "CCSD(T)": 2.51}], "agreement": {"margin": 0.05, "all methods": {"on_each_member's_sign": {"agree": 2, "disagree": 0}, "on_each_pair's_order": {"agree": 1, "disagree": 0}}, "PBE0-D3(BJ) against ωB97M-V": {"on_each_member's_sign": {"agree": 2, "disagree": 0}, "on_each_pair's_order": {"agree": 1, "disagree": 0}, "mean_difference": 0.115, "mean_absolute_difference_as_percent_of_the_mean_size": 5.2, "mean_absolute_difference_in_changes_between_members_as_percent_of_their_mean_size": 23.1}, "r²SCAN-D4 against ωB97M-V": {"on_each_member's_sign": {"agree": 2, "disagree": 0}, "on_each_pair's_order": {"agree": 1, "disagree": 0}, "mean_difference": 0.325, "mean_absolute_difference_as_percent_of_the_mean_size": 14.7, "mean_absolute_difference_in_changes_between_members_as_percent_of_their_mean_size": 23.1}, "B2GP-PLYP-D3(BJ) against ωB97M-V": {"on_each_member's_sign": {"agree": 2, "disagree": 0}, "on_each_pair's_order": {"agree": 1, "disagree": 0}, "mean_difference": 0.3, "mean_absolute_difference_as_percent_of_the_mean_size": 13.6, "mean_absolute_difference_in_changes_between_members_as_percent_of_their_mean_size": 30.8}, "CCSD(T) against ωB97M-V": {"on_each_member's_sign": {"agree": 2, "disagree": 0}, "on_each_pair's_order": {"agree": 1, "disagree": 0}, "mean_difference": 0.36, "mean_absolute_difference_as_percent_of_the_mean_size": 16.3, "mean_absolute_difference_in_changes_between_members_as_percent_of_their_mean_size": 15.4}}}]}